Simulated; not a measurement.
{"formula": "Nd(HCO2)3", "space_group": "R3m", "property": "surface energy and band edges", "of": {"face": "(2 1 -3 1)", "terminations": ["H, with H at 0.08 Å and CO at 0.68 Å beneath it as cut", "O, with CO at 1.07 Å beneath it as cut"]}, "method": {"name": "r²SCAN on a slab", "program": "our DFT code"}, "notes": ["The cut isn't flat, but goes round some atoms.", "The cut breaks 10.0 Nd–O (2.46 to 2.58 Å) bonds per nm², for the two new faces together.", "The slab's two sides differ, so its energy and stress are their means, and any pair of numbers is in the order of the terminations.", "The slab is bare and stoichiometric. A learned potential (PET-OMat) chose its cut.", "The remaining notes are on the crystal's structure and ground state.", "Nd is calculated as trivalent, with its 4f electrons held in the core, so their moment and levels are left out. Its PAW file is pslibrary's, regenerated with an added f projector that was set by agreement with VASP.", "The gap in r²SCAN is usually too narrow, but the 4f levels that are left out, above all Pr's and Tb's, can really lie inside a wide gap, and make the real one narrower still."], "caution": "Some of these results are doubtful; see the notes after them.", "structure": {"cell": {"a": 10.588, "c": 4.082}, "sites": [["Nd", "3a", 0, 0, 0], ["H", "9b", 0.1613, 0.8387, 0.4634], ["C", "9b", 0.1802, 0.8198, 0.2082], ["O", "9b", 0.1339, 0.8661, 0.983], ["O", "9b", 0.2485, 0.7515, 0.1628]], "relaxed_in": "r²SCAN", "starting_structure": "a measured one from the Crystallography Open Database", "slab": {"atoms": 78, "thickness_A": 15.9, "surface_cell": {"a": 6.26, "b": 8.18, "gamma": 77.3}}}, "values": {"mean_surface_energy_J_per_m2": null, "ionisation_energy_eV": null, "electron_affinity_eV": null}, "ground_state": {"method": "r²SCAN", "program": "our DFT code", "energy_above_hull_meV_per_atom": 122, "magnetic_order_without_4f_moments": "none"}, "notes_on_the_results": {"notes": ["As cut, the slab has an electric field inside, from a polar cut or from charge that passes between its sides, and it wasn't relaxed. Another termination of this face needn't have one. Such a field tilts a slab's levels, and makes its energy depend on its thickness. So its figures are unreliable, and none is given as a value."], "on_the_method": {"known_error": "None applies, since it gives no value."}}, "run_times": {"this_property": ["The learned potential PET-OMat, first guess at the structure, which DFT may not use (13 atoms): 10 s on 4 vCPUs (Intel Xeon).", "The learned potential PET-OMat, screening and relaxations of candidate slabs, 3 runs (at most 128 atoms): from 2.3 min (1 face) to 12 min (12 faces) on 16 vCPUs (AMD EPYC), summing to 19 min.", "Our DFT code, r²SCAN relaxation in a fixed cell, 2 runs (12 k-points, cell with vacuum, 9 steps): 24 s (26 atoms) and 32 s (39 atoms) on 16 vCPUs (Intel Xeon).", "Our DFT code, r²SCAN single point, 5 runs: from 22 s (13 atoms, 112 k-points) to 47 s (26 atoms, 20 k-points, cell with vacuum) on 4 vCPUs (Intel Xeon), summing to 2.4 min.", "Our DFT code, r²SCAN single point, 3 runs (cell with vacuum): from 31 s (39 atoms, 20 k-points) to 49 s (78 atoms, 12 k-points) on 16 vCPUs (Intel Xeon), summing to 1.9 min.", "Our DFT code, r²SCAN single point with band energies (39 atoms, 20 k-points, bands at 35 k-points, cell with vacuum): 23 s on 16 vCPUs (AMD EPYC).", "Our DFT code, r²SCAN single point with band energies, 2 runs (13 atoms, bands at 1 k-point): 11 s (45 k-points) and 11 s (54 k-points) on 4 vCPUs (Intel Xeon).", "Our DFT code, HSE06 single point with band energies (13 atoms, 45 k-points, bands at 1 k-point): 18 s on 16 vCPUs (Intel Xeon).", "Our DFT code, HSE06 single point (26 atoms, 6 k-points, cell with vacuum): 88 s on 16 vCPUs (Intel Xeon).", "Together these used 6.5 vCPU-hours.", "These runs were for 3 cuts of its faces together."]}}